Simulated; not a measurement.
{"formula": "YAu3F12", "space_group": "R-3c", "property": "lattice thermal conductivity", "of": {"temperature_K": 300}, "method": {"name": "the phonons' Boltzmann equation by relaxation times, with three-phonon and isotope scattering, and wave-like tunnelling between branches, on forces from r²SCAN", "program": "The DFT code and phono3py 4.13, with our own scripts for the force constants", "known_error": "In our tests near 300 K, some in PBEsol, crystals that were too anharmonic for this method or had imaginary modes came out at 0.3 to 4 times the measured value."}, "notes": ["The crystal is taken as perfectly ordered, and any mixing of its elements on one kind of site, as in a solid solution, would usually lower the conductivity, and greatly if their masses differ widely.", "An element's sites are numbered in the order in which the structure lists them.", "Wavevectors q are in the reciprocal axes of the conventional cell.", "The values leave out spin–orbit coupling.", "The remaining notes are on the crystal's structure and ground state.", "In our tests on compounds of Rh, Ir, Pd, Pt or Au with oxygen or a halogen, the gap in r²SCAN was typically 30 to 50% narrower than HSE06's, which may itself be too wide.", "With spin–orbit coupling a gap in r²SCAN is usually too narrow, so it needn't be nearer the real one than the gap without."], "caution": "Some of these results are doubtful; see the notes after them.", "values": {"conductivity_W_per_m_K": null}, "structure": {"cell": {"a": 10.261, "c": 16.02}, "sites": [["Y", "6a", 0, 0, 0.25], ["Au", "18e", 0.4143, 0, 0.25], ["F", "18e", 0.2239, 0, 0.25], ["F", "18e", 0.5998, 0, 0.25], ["F", "36f", 0.0138, 0.1593, 0.8563]], "relaxed_in": "r²SCAN", "starting_structure": "a guess, made by putting other elements into another crystal's structure, and relaxing or resizing it with learned potentials"}, "ground_state": {"method": "r²SCAN", "program": "dft", "energy_above_hull_meV_per_atom": 3, "magnetic_order": "none"}, "notes_on_the_results": {"notes": ["The conductivity isn't settled, since the fitted force constants give imaginary phonons, among them one of 9i cm⁻¹ at q = (0, 1/2, 1) (in the Brillouin zone of R-3c), with 60% of its kinetic energy on F (23% on F1 and 23% on F3) and 39% on Au, which may be the fit's error or a real instability.", "With the imaginary modes simply left out, phono3py gives 0.64 W/(m K) at 300 K, as a mean over directions, with principal values from 0.50 to 0.71. That is by relaxation times and tunnelling, and without four-phonon scattering. It may be far off, and counts as no value. In our test in DFT, five real crystals with modes of up to 110i cm⁻¹ came out at 0.3 to 1.9 times their measured conductivities.", "Its harmonic spectrum, by frozen waves, leaves it unsettled whether any mode is imaginary. The lowest came out at 2i cm⁻¹ at q = (0, 1/4, 5/4).", "The remaining notes are on the crystal's structure and ground state.", "The ground state's band edges weren't searched for again with spin–orbit coupling, so its gap with that may be too wide."]}, "run_times": {"this_property": ["Drawing of randomly displaced supercells: 3 s on 4 vCPUs (AMD EPYC).", "r²SCAN single point, 50 runs: from 6 s (96 atoms, 2 k-points) to 61 s (160 atoms, 4 k-points) on 16 vCPUs, summing to 19 min.", "r²SCAN DFPT permittivity and Born charges with their ground state (32 atoms, 50 k-points, further k-points of its own for the field's response): 32 s on 16 vCPUs (AMD EPYC).", "phono3py, harmonic phonons, after a fit of force constants to given forces (32 atoms, 225 q-points): 1.9 min on 16 vCPUs (AMD EPYC).", "phono3py, phonon Boltzmann transport by relaxation times with three-phonon scattering, after a fit of force constants to given forces (32 atoms, 225 q-points): 4.1 min on 16 vCPUs (AMD EPYC).", "Together these used 6.8 vCPU-hours."]}}